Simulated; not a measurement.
{"series": "The asymmetric 22.6° boundary (13 -11 3)/(7 13 -9) (Σ13) in cubic conductors", "what_changes": "the conductor", "about": "These values are gathered from the members' own records, and the series may have further members that aren't given here. A pair of members is compared in the methods that have both. The methods disagree on it if two put it in opposite orders, each by more than any stated margin, and it's otherwise too close to tell if one is within that margin. Signs are counted likewise. A percentage is null where the mean size is within the margin. Agreement between methods doesn't show that they're right.", "quantities": [{"quantity": "the specific resistance at 300 K, in fΩ m²", "methods_and_checks": [{"for": ["Cu (fcc)", "Ir (fcc)", "Mo (bcc)", "Rh (fcc)"], "about": "Plane-wave DFT, of one flat boundary in a small repeat, which r²SCAN relaxed from learned potentials' proposals. A resistance is from the Landauer transmission, and leaves out the perfect crystals' ballistic one. This method missed its lab check. As a share of what measured polycrystals show for each boundary crossed, which is itself uncertain by up to twofold, the median resistance of three to five clean general boundaries was about 110% in Al, 30% in Cu and 30% in Ni. Against less certain measurements it was about 110% in Ag, 50% in Au and 90% in Mo. In Zn the search gave too few boundaries to compare. Earlier studies by this method missed too, as real boundaries in bulk metals resisted more than the calculated ones. These energies haven't been compared with measurements."}, {"for": ["Al3Sc (L12)", "CoSi2 (fluorite)", "NiAl (CsCl type)", "NiSi2 (fluorite)", "RuAl (CsCl type)"], "about": "Plane-wave DFT, of one flat boundary in a small repeat, which r²SCAN relaxed from learned potentials' proposals. A resistance is from the Landauer transmission, and leaves out the perfect crystals' ballistic one. We found no usable measurement of the resistance of a boundary or fault in such a compound. On elemental metals' clean boundaries this method missed its lab check, as in earlier studies, since real polycrystals resisted up to several times as much. These energies haven't been compared with measurements."}], "members": [{"member": "Cu (fcc)", "note": "In r²SCAN another form, within 0.01 J/m² of this one, resists 7% more.", "r²SCAN": 0.182, "PBEsol": 0.183, "LAK": 0.185}, {"member": "Al3Sc (L12)", "note": "In r²SCAN another form, within 0.01 J/m² of this one, resists 6% more.", "r²SCAN": 1.52, "PBEsol": 1.5, "LAK": 1.54}, {"member": "CoSi2 (fluorite)", "note": "In PBEsol: a crystal's potential in the slab strays from its bulk's by over 0.15 eV somewhere, so the slab may be too short.", "r²SCAN": 1.98, "PBEsol": 1.88, "LAK": 2.1}, {"member": "Ir (fcc)", "r²SCAN": 0.553, "PBEsol": 0.539, "LAK": 0.579, "PBEsol+SOC": 0.586}, {"member": "Mo (bcc)", "r²SCAN": 0.901, "PBEsol": 0.864, "LAK": 0.949}, {"member": "NiAl (CsCl type)", "r²SCAN": 0.65, "PBEsol": 0.619, "LAK": 0.699}, {"member": "NiSi2 (fluorite)", "note": "In r²SCAN another form, within 0.03 J/m² of this one, resists 7% more.", "r²SCAN": 2.84, "PBEsol": 2.39, "LAK": 3.17}, {"member": "Rh (fcc)", "r²SCAN": 0.396, "PBEsol": 0.405, "LAK": 0.384}, {"member": "RuAl (CsCl type)", "r²SCAN": 1.24, "PBEsol": 1.17, "LAK": 1.34}], "agreement": {"margin": 0.1, "all methods": {"on_each_member's_sign": {"agree": 9, "disagree": 0}, "on_each_pair's_order": {"agree": 35, "disagree": 0, "too_close_to_tell": 1}}, "PBEsol against r²SCAN": {"on_each_member's_sign": {"agree": 9, "disagree": 0}, "on_each_pair's_order": {"agree": 35, "disagree": 0, "too_close_to_tell": 1}, "mean_difference": -0.0791, "mean_absolute_difference_as_percent_of_the_mean_size": 7.1, "mean_absolute_difference_in_changes_between_members_as_percent_of_their_mean_size": 12.7}, "LAK against r²SCAN": {"on_each_member's_sign": {"agree": 9, "disagree": 0}, "on_each_pair's_order": {"agree": 35, "disagree": 0, "too_close_to_tell": 1}, "mean_difference": 0.076, "mean_absolute_difference_as_percent_of_the_mean_size": 6.9, "mean_absolute_difference_in_changes_between_members_as_percent_of_their_mean_size": 10.6}}}, {"quantity": "the energy, in J/m²", "methods_and_checks": [{"for": ["Cu (fcc)", "Ir (fcc)", "Mo (bcc)", "Rh (fcc)"], "about": "Plane-wave DFT, of one flat boundary in a small repeat, which r²SCAN relaxed from learned potentials' proposals. A resistance is from the Landauer transmission, and leaves out the perfect crystals' ballistic one. This method missed its lab check. As a share of what measured polycrystals show for each boundary crossed, which is itself uncertain by up to twofold, the median resistance of three to five clean general boundaries was about 110% in Al, 30% in Cu and 30% in Ni. Against less certain measurements it was about 110% in Ag, 50% in Au and 90% in Mo. In Zn the search gave too few boundaries to compare. Earlier studies by this method missed too, as real boundaries in bulk metals resisted more than the calculated ones. These energies haven't been compared with measurements."}, {"for": ["Al3Sc (L12)", "CoSi2 (fluorite)", "NiAl (CsCl type)", "NiSi2 (fluorite)", "RuAl (CsCl type)"], "about": "Plane-wave DFT, of one flat boundary in a small repeat, which r²SCAN relaxed from learned potentials' proposals. A resistance is from the Landauer transmission, and leaves out the perfect crystals' ballistic one. We found no usable measurement of the resistance of a boundary or fault in such a compound. On elemental metals' clean boundaries this method missed its lab check, as in earlier studies, since real polycrystals resisted up to several times as much. These energies haven't been compared with measurements."}], "members": [{"member": "Cu (fcc)", "note": "In r²SCAN another form, within 0.01 J/m² of this one, resists 7% more.", "r²SCAN": 0.79, "PBEsol": 0.82, "RPBE": 0.64}, {"member": "Al3Sc (L12)", "note": "In r²SCAN another form, within 0.01 J/m² of this one, resists 6% more.", "r²SCAN": 1.04, "PBEsol": 1.01, "RPBE": 0.87}, {"member": "CoSi2 (fluorite)", "note": "In PBEsol: a crystal's potential in the slab strays from its bulk's by over 0.15 eV somewhere, so the slab may be too short.", "r²SCAN": 1.11, "PBEsol": 1.01, "RPBE": 0.91}, {"member": "Ir (fcc)", "r²SCAN": 1.63, "PBEsol": 1.76, "RPBE": 1.48}, {"member": "Mo (bcc)", "r²SCAN": 2.13, "PBEsol": 2.06, "RPBE": 1.9}, {"member": "NiAl (CsCl type)", "r²SCAN": 1.31, "PBEsol": 1.22, "RPBE": 1.08}, {"member": "NiSi2 (fluorite)", "note": "In r²SCAN another form, within 0.03 J/m² of this one, resists 7% more.", "r²SCAN": 1.0, "PBEsol": 0.97, "RPBE": 0.85}, {"member": "Rh (fcc)", "r²SCAN": 1.33, "PBEsol": 1.46, "RPBE": 1.19}, {"member": "RuAl (CsCl type)", "r²SCAN": 1.53, "PBEsol": 1.55, "RPBE": 1.37}], "agreement": {"margin": 0.03, "all methods": {"on_each_member's_sign": {"agree": 9, "disagree": 0}, "on_each_pair's_order": {"agree": 33, "disagree": 0, "too_close_to_tell": 3}}, "PBEsol against r²SCAN": {"on_each_member's_sign": {"agree": 9, "disagree": 0}, "on_each_pair's_order": {"agree": 34, "disagree": 0, "too_close_to_tell": 2}, "mean_difference": -0.00111, "mean_absolute_difference_as_percent_of_the_mean_size": 5.3, "mean_absolute_difference_in_changes_between_members_as_percent_of_their_mean_size": 21.7}, "RPBE against r²SCAN": {"on_each_member's_sign": {"agree": 9, "disagree": 0}, "on_each_pair's_order": {"agree": 34, "disagree": 0, "too_close_to_tell": 2}, "mean_difference": -0.176, "mean_absolute_difference_as_percent_of_the_mean_size": 13.3, "mean_absolute_difference_in_changes_between_members_as_percent_of_their_mean_size": 8.5}}}]}